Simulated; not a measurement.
{"formula": "Sc6Fe2Ag", "space_group": "Immm", "property": "Bader charges", "method": {"name": "r²SCAN, with Bader's analysis of the density", "program": "our DFT code", "known_error": "In our tests on over 100 crystals, our DFT code's and VASP's mean charges of an element differed by 0.01 e in the median, and by about 0.3 e at most, in perchlorates, where our DFT code's match a calculation with all the electrons."}, "notes": ["Sites are numbered by element in the order of the structure's list, and are given only where an element's atoms differ by 0.05 e or more.", "A Bader charge is not an oxidation state: in a salt it's usually smaller, and in an alloy it also counts how the atoms share the space.", "Our own script averages the atoms' charges, and gives any maximum of the density on a bond between two like atoms of a non-metal or metalloid to those atoms.", "Electrons between the atoms, as in an electride, count as an atom's unless the density has a maximum there.", "The remaining notes are on the crystal's structure and ground state.", "r²SCAN puts the magnetic metals Cr, Fe and Co too low in energy beside many of their compounds, so one that has been made can seem unstable, most of all where that element is among its competing phases.", "r²SCAN can give a metal moments that are too large, or that the real one lacks, and can choose the wrong order."], "values": {"mean_charges_e": {"Sc": 1.14, "Fe": -2.19, "Ag": -2.43}, "charges_of_unlike_sites_e": {"Sc1": 1.01, "Sc2": 1.16, "Sc3": 1.24, "Fe1": -2.03, "Fe2": -2.35, "Ag1": -2.61, "Ag2": -2.25}, "mean_basin_volumes_Å3": {"Sc": 15.3, "Fe": 27.6, "Ag": 36.9}}, "structure": {"cell": {"a": 8.979, "b": 8.809, "c": 9.292}, "sites": [["Sc", "8l", 0, 0.2952, 0.2415], ["Sc", "8m", 0.2049, 0, 0.1823], ["Sc", "8n", 0.28, 0.3157, 0], ["Fe", "4g", 0, 0.1296, 0], ["Fe", "4i", 0, 0, 0.3825], ["Ag", "2b", 0, 0.5, 0.5], ["Ag", "2d", 0.5, 0, 0.5]], "relaxed_in": "r²SCAN", "starting_structure": "a calculated one from the Alexandria database"}, "ground_state": {"method": "r²SCAN", "program": "our DFT code", "energy_above_hull_meV_per_atom": 67, "magnetic_order": "ferrimagnetic"}, "run_times": {"this_property": ["Our DFT code, r²SCAN single point with Bader charges (18 atoms, 256 k-points, spin-polarised): 2.4 min on 16 vCPUs (Intel Xeon)."]}}